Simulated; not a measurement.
{"formula": "CaIr2In3", "space_group": "Cmcm", "property": "optical response and colour of a metal", "method": {"name": "r²SCAN", "program": "dft", "known_error": "In our tests on 21 metals, its reflectance near 633 nm missed the measured one by 4 percentage points in the median, but by 19 to 28 in copper, TiN and AuAl₂, and in an earlier test by 38 in VN."}, "notes": ["The spectrum is that of independent particles, without local fields or spin–orbit coupling. The free electrons' damping isn't calculated, but taken as 0.1 eV. The transitions between bands are smeared by 0.1 eV, and their lifetimes, which would smooth peaks and dips, are left out.", "A reflectance is a flat surface's at normal incidence, and the colour is that of its mirror reflection in daylight. They and ε are means over polarisations. The film is free-standing and has that mean ε, and the sunlight is AM1.5G. The sphere is far smaller than the wavelength, and a value for a range is a mean over photon energy.", "The lowest plasmon is taken as the first energy at which ε₁ rises through zero with an ε₂ under 2, or under 5 if that zero is sharp. The strongest peak of energy loss can lie far higher. Over 8 eV ε₁ often grazes zero, so the plasmon can be many eV wide, and another zero could have counted. Its energy hasn't been tested against measurement."], "values": {"unscreened_plasma_energy_of_free_electrons_eV": 3.66, "least_unscreened_plasma_energy_over_polarisations_eV": 3.17, "polarisation_of_plasmon_and_onset": "along b", "lowest_plasmon_eV": 11.75, "interband_onset_eV": null, "reflectance_percent": {"450 nm": 40, "550 nm": 48, "633 nm": 51, "650 nm": 50}, "permittivity_at_633_nm": {"ε1": -0.4, "ε2": 14}, "interband_ε2": {"0.5 eV": 83, "0.75 eV": 42, "1 eV": 25, "1.25 eV": 17, "1.5 eV": 13, "2 eV": 14, "3 eV": 8.9, "5 eV": 8.8}, "plasmonic_quality_−ε1/ε2_at_633_nm": 0.03, "colour_CIELAB": {"L*": 75, "a*": 2, "b*": 9, "C*": 9}, "sunlight_absorbed_by_an_opaque_piece_percent": 44, "daylight_through_a_10_nm_film_percent": 37, "width_of_hyperbolic_range_eV": 0.0, "absorption_of_a_small_sphere_in_water_um2_per_um3": {"400 to 700 nm": 21, "700 to 1350 nm": 7.4}, "mean_interband_ε2_from_800_to_2500_nm": 32}, "structure": {"cell": {"a": 9.708, "b": 8.84, "c": 5.909}, "sites": [["Ca", "4c", 0, 0.0991, 0.25], ["Ir", "8e", 0.2691, 0, 0], ["In", "4c", 0, 0.466, 0.25], ["In", "8g", 0.1757, 0.7635, 0.25]], "relaxed_in": "r²SCAN", "starting_structure": "a calculated one from the Alexandria database"}, "ground_state": {"method": "r²SCAN", "program": "dft", "energy_above_hull_meV_per_atom": 51, "magnetic_order": "none"}, "notes_on_the_results": {"notes": ["The free electrons' plasma energy is 3.66 eV (3.6 along a, 4.1 along b and 3.2 along c). The plasmon is given for light polarised along b, where the crystal conducts best. That polarisation's ε₁ first rises through zero at 3.43 eV, but with an ε₂ of 6.5 that is too damped to count as a plasmon. The lowest zero that is sharp, or has little loss, is the plasmon at 11.75 eV.", "Up to 8 eV, the mean ε₂ of the transitions between bands has a local peak of 11 at 4.2 eV. For light polarised along b, the ε₂ of the transitions between bands is already over 1 at 0.3 eV, the lowest energy that is looked at, so no onset is given. A clear window, in which it stays under 1 just above the plasmon, is looked for only where the plasmon lies under 5 eV.", "At 633 nm, by axis, ε is 2.0 + 21i along a, −7.2 + 9.6i along b and 4.0 + 11i along c. Depending on the polarisation, it reflects 53% along a, 61% along b and 38% along c, a contrast of 23 points.", "The absorption of a small sphere of it in water has no strong, clear peak between 0.5 and 5 eV, but rises to 57 μm² per μm³ by 5 eV. The sphere's plasmon needs ε₁ near −3.5 and a small ε₂.", "From 1.54 eV to 3.42 eV, ε₁ is negative for one polarisation and positive for another, and that is the widest of several such stretches. But to count as hyperbolic it has to be larger in size than ε₂ in both, and no such range is 0.05 eV wide. Within that stretch it comes nearest at 2.30 eV, where ε is −5.1 + 14i along a, −3.5 + 7.9i along b and 3.5 + 8.0i along c."]}, "run_times": {"this_property": ["r²SCAN single point with independent-particle optics (12 atoms, 250 k-points, 188 bands, k·p interpolation between the k-points): 2.4 min on 4 vCPUs (AMD EPYC)."]}}